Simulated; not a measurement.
{"material": "amorphous Si₀.₈Al₀.₂O₁.₉ on 4H-SiC", "family": "amorphous insulators on GaN and silicon carbide", "design": {"channel": "4H-SiC", "host": "Si", "guest": "Al", "share": 0.2, "nitrogen": 0}, "what": "band alignment of amorphous Si₀.₈Al₀.₂O₁.₉ on 4H-SiC(0001)", "method": "The line-up is the mean of 10 stacks in r²SCAN, and the insulator's edges are the median of 6 vibrating cells in dielectric-dependent PBE0. All were quenched with the learned potential PET-MAD. The channel's edges are HSE06's, with spin–orbit coupling. The code is our DFT code, but for the channel's lattice and spin–orbit shift and the permittivity, which are VASP's. The interfaces are abrupt, with no interlayer. A stack has a gap if r²SCAN gives it over 0.3 eV at its one k-point. The others are averaged in, and the barriers are unsound if they are the majority. The optical permittivity is from r²SCAN in VASP.", "check_against_measurements": {"summary": "Barriers for holes were compared with 18 photoemission values from three groups, mostly of simple oxides on GaN. A change of insulator within one group's values was 0.63 eV off, against 1.03 eV for predicting no change, but among the metal oxides alone it was hardly better than predicting no change. Barriers for electrons failed the same check (1.6 eV off, no better than no change), and oxynitrides, the interface's own dipole and the other properties are unchecked.", "properties": {"barrier for holes": {"bar": "missed, with an error in a change of 0.63 eV, where 0.5 was allowed and predicting no change gives 1.03", "least_change_taken_as_resolved": "0.65 eV"}}, "failed": {"barrier for electrons": "an error in a change of 1.63 eV, against a bar of 0.50 and 1.60 for predicting no change"}}, "known_limit": "Against 12 measured cases on GaN and SiC, ten of this method's conduction edges were within about 0.8 eV, as often high as low. MgO's was about 3 eV too low, and that of an oxide of Al and Ti 1.5 eV too high. So a change in the barrier for electrons between insulators was no better than predicting none.", "caveats": ["By our own rule, a cell is partly crystallised if its cations' strongest Bragg peak is over half a perfect crystal's. Glassy ones have 0.15 to 0.4 of it, and some lie between.", "The hybrid's gaps of these glasses can miss those of real films by about 2 eV either way. Silica's is 9.9 eV against a measured 8.9 (Afanas'ev and Stesmans, 2000), and MgO's barriers on GaN are 2.3 eV for holes and 0.1 for electrons, against a measured 1.2 and 2.8 (Supardan and colleagues, 2019)."], "against_photoemission": "This very pair wasn't compared. In the check's SiO₂ on 4H-SiC, the insulator's conduction edge over the channel's valence edge is 0.13 eV above one group's measured value, and the barrier for holes is 0.88 eV above one group's measured value. This design may miss by another amount.", "percent_of_stacks_with_a_gap": 100.0, "channel_gap_ev": 3.137, "values": {"electron_barrier_ev": 2.55, "hole_barrier_ev": 3.29, "insulator_gap_ev": 8.977, "density_g_cm3": 2.261, "optical_permittivity": 2.173}, "standard_errors_of_sampling": {"electron_barrier_ev": 0.182, "hole_barrier_ev": 0.172, "insulator_gap_ev": 0.118, "density_g_cm3": 0.059, "optical_permittivity": 0.037}, "partly_crystallised_but_counted_with_the_rest": {"stacks": "0 of 10", "cells_of_the_glass": "0 of 6"}, "definitions": "The barrier for holes is the channel's valence edge less the insulator's, and that for electrons is the insulator's conduction edge less the channel's. By our own rule, the glass's valence edge passes over one filled level for every 20 anions, which in oxides usually puts it 0.2 to 0.7 eV under the highest, and with nitrogen can put it further. Its conduction edge passes over up to as many empty levels that are spread over fewer than ten atoms.", "run_times": ["r²SCAN and HSE06 on the channel's crystal in our DFT code (8 atoms): 8 s on 16 vCPUs (Intel Xeon).", "melt, quench and vibrations of the glass with PET-MAD, 6 runs (116 atoms): 2,184 to 2,346 s each on 4 vCPUs (AMD EPYC).", "r²SCAN relaxation of the glass in our DFT code, 6 runs (116 atoms): 107 to 225 s each on 16 vCPUs (AMD EPYC, Intel Xeon).", "levels of the glass in our DFT code, once with HSE06 and twice with dielectric-dependent PBE0, 6 runs (116 atoms): 189 to 423 s each on 16 vCPUs (AMD EPYC).", "melt and quench of the insulator on the channel with PET-MAD, 10 runs (296 atoms): 712 to 4,034 s each on 16 vCPUs (AMD EPYC, Intel Xeon).", "r²SCAN relaxation of the stack in our DFT code, 10 runs (392 atoms): 170 to 347 s each on 16 vCPUs (AMD EPYC, Intel Xeon)."]}